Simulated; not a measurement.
{"material": "P6₃/mmc Ti(0001) on Fm-3m LaBi(100)", "family": "joints between two conductors", "design": {"substrate": "LaBi", "film": "Ti", "fit": 1}, "method": "One abrupt interface between two stoichiometric slabs in vacuum, at 0 K, with the film strained to the substrate. Indices are on the axes of each space group's standard setting. Each crystal was relaxed beforehand in r²SCAN+rVV10 in VASP. The learned potential PET-MAD ranked its faces and endings, and with D3 chose the arrangement, and but for magnetic metals and some other magnets set the film's thinning and inner displacements and each slab's far face, which DFT holds as they are. r²SCAN+rVV10 in our DFT code (PAW, 480 eV, dipole correction) relaxed up to 6 Å on each side of the interface, and the same atoms of each slab alone, for up to three pairs of endings. The values are those of the pair with the highest work of separation less the cost of its two cuts, which is the potential's less what the bare slabs gain in DFT.", "check_against_measurements": {"summary": "The works were compared with published values for 30 pairs. The 6 pairs of solid elements, whose values rest on estimated surface energies, were 0.27 J/m² off (root mean square), but the 24 of a metal on a carbide, nitride or boride, mostly measured as liquid drops and then raised by 28% (the median by which the solid metals' calculated surface energies exceed their liquids' measured surface tensions), were 1.3 J/m² too high on average, and their differences hardly beat predicting none (1.15 against 1.26 J/m²). The work functions of 41 faces, nearly all of elements, were 0.31 eV off, and 0.11 eV too low on average. Works between other compounds, and the distance, are unchecked. About a fifth of the library was added after this comparison: most of its magnets, ordered alloys and semimetals, every crystal of over 24 atoms, and those with Pr, Nd or a noble gas.", "properties": {"work of separation": {"bar": "missed, with an error in a change of 1.18 J/m², against a bar of 0.45 and 1.44 for predicting no change", "least_change_taken_as_resolved": "1.45 J/m²"}, "contact potential": {"bar": "missed, with an error in a change of 0.41 eV, against a bar of 0.30 and 0.82 for predicting no change", "least_change_taken_as_resolved": "0.45 eV"}}}, "warnings": ["Nothing tests how far the two crystals would react in time, or whether this interface could be grown. Other faces, endings or oxygen contents can give very different values."], "caution": "Some of these results are doubtful; see the notes after them.", "substrate": {"formula": "LaBi", "space_group": "Fm-3m", "lattice_lengths_A": [6.63, 6.63, 6.63], "face": "(100)", "cells_in_the_ending": 1, "outer_planes_before_relaxing": "LaBi, LaBi at 3.3 Å", "on_the_relaxed_bare_face": "each element's outermost atom lies at a depth of 0.0 Å for Bi and 0.2 Å for La", "bare_work_function_eV": 3.84}, "film": {"formula": "Ti", "space_group": "P6_3/mmc", "lattice_lengths_A": [2.93, 2.93, 4.638], "face": "(0001)", "cells_in_the_ending": 1, "outer_planes_before_relaxing": "Ti, Ti at 2.3 Å", "note": "The lattice lengths are the unstrained crystal's, and the bare levels the strained film's.", "bare_work_function_eV": 4.71}, "fit": "15 cells of Ti(0001) on 5 of LaBi(100), with [25-70] along [01-3], in 109.9 Å² and 115 atoms; the film is strained by +1.2% and −2.6% in the plane and +0.4% along its normal", "values": {"work_of_separation_J_per_m2": 2.09, "shortest_distance_across_A": 2.81, "contact_potential_eV": 0.88}, "standard_errors": {"contact_potential_eV": 0.07}, "definitions": {"work_of_separation_J_per_m2": "The energy to part the interface into two relaxed slabs, with the film still strained.", "shortest_distance_across_A": "The shortest distance between an atom of the substrate and one of the film.", "contact_potential_eV": "The film's work function less the substrate's, on the bare faces that join.", "standard_errors": "Rough allowances for tied endings, a field in a slab, charge in r²SCAN's bands or a semimetal's gap on the k-mesh. They aren't statistical, and leave out the method's own error."}, "search": ["the learned potential PET-MAD, with D3's dispersion, relaxed 32 placings, and has a work of separation of 2.29 J/m² for this one", "LaBi ends, before relaxing and in one cell of its face, in LaBi, LaBi at 3.3 Å", "Ti ends, before relaxing and in one cell of its face, in Ti, Ti at 2.3 Å"], "other_endings": [], "bonding": "shortest distance across 2.81 Å (Ti–Bi, the film's atom first); contacts within 1.17 times their covalent radii and 0.7 Å of both atoms' shortest: Ti–Bi 13.6 per nm² at 2.81–3.50 Å, Ti–La 9.1 per nm² at 2.93–3.54 Å", "structure": {"cell_A": [[4.688, 9.376, 0.0], [-9.376, 4.688, 0.0], [0.0, 0.0, 35.84]], "symbols": "La Bi La Bi La Bi La Bi La Bi La Bi La Bi La Bi La Bi La Bi La Bi La Bi La Bi La Bi La Bi La Bi La Bi La Bi La Bi La Bi Ti Ti Ti Ti Ti Ti Ti Ti Ti Ti Ti Ti Ti Ti Ti Ti Ti Ti Ti Ti Ti Ti Ti Ti Ti Ti Ti Ti Ti Ti Ti Ti Ti Ti Ti Ti Ti Ti Ti Ti Ti Ti Ti Ti Ti Ti Ti Ti Ti Ti Ti Ti Ti Ti Ti Ti Ti Ti Ti Ti Ti Ti Ti Ti Ti Ti Ti Ti Ti Ti Ti Ti Ti Ti Ti", "substrate_atoms": 40, "positions_from_the_learned_potential_A": [[-2.35, 7.05, 7.15], [-0.0, 4.7, 7.01], [-4.69, 4.7, 10.3], [-2.35, 7.04, 10.36], [-2.36, 7.04, 13.64], [-4.69, 4.69, 13.65], [-4.65, 4.62, 16.83], [-2.59, 7.08, 17.09], [-2.35, 11.74, 7.15], [-0.0, 9.39, 7.01], [-4.69, 9.39, 10.3], [-2.35, 11.73, 10.36], [-2.31, 11.71, 13.6], [-4.69, 9.4, 13.55], [-4.7, 9.49, 16.67], [-2.27, 11.69, 17.14], [-7.04, 7.05, 7.15], [-4.69, 4.7, 7.01], [-0.0, 0.01, 10.3], [-7.04, 7.04, 10.36], [-7.03, 7.06, 13.62], [-9.36, 4.68, 13.55], [-9.15, 4.58, 16.67], [-7.06, 7.17, 17.13], [2.34, 7.05, 7.15], [-4.69, 9.39, 7.01], [-0.0, 4.7, 10.3], [2.34, 7.04, 10.36], [2.33, 7.06, 13.62], [-0.0, 4.7, 13.72], [-0.21, 4.8, 16.94], [2.39, 7.05, 17.15], [-2.35, 2.36, 7.15], [-0.0, 0.02, 7.01], [-0.0, 9.39, 10.3], [-2.35, 2.35, 10.36], [-2.33, 2.33, 13.63], [-0.0, 9.37, 13.76], [0.03, 9.39, 17.03], [-2.09, 2.09, 16.98], [0.19, 1.94, 28.83], [-7.56, 7.17, 26.65], [0.18, 1.94, 24.28], [-7.62, 7.23, 21.81], [0.13, 2.01, 19.45], [-6.37, 6.01, 28.83], [-4.75, 6.54, 26.65], [-6.38, 6.0, 24.28], [-4.78, 6.55, 21.92], [-6.44, 5.92, 19.7], [-3.56, 5.38, 28.83], [-1.94, 5.92, 26.65], [-3.57, 5.38, 24.28], [-1.98, 5.92, 21.99], [-3.6, 5.35, 19.74], [3.0, 9.13, 28.83], [-0.06, 0.29, 26.65], [2.99, 9.13, 24.28], [-0.06, 0.33, 21.83], [2.93, 9.2, 19.45], [-3.56, 13.19, 28.83], [-6.63, 4.36, 26.65], [-3.57, 13.19, 24.28], [-6.64, 4.36, 21.96], [-3.57, 13.17, 19.69], [-5.44, 3.19, 28.83], [-3.81, 3.73, 26.65], [-5.45, 3.19, 24.28], [-3.83, 3.71, 21.96], [-5.49, 3.2, 19.7], [-2.62, 2.57, 28.83], [-1.0, 3.11, 26.65], [-2.63, 2.56, 24.28], [-1.01, 3.04, 21.94], [-2.74, 2.64, 19.64], [1.13, 6.94, 28.83], [2.75, 7.48, 26.65], [1.12, 6.94, 24.28], [2.75, 7.56, 21.84], [1.04, 6.99, 19.72], [-5.44, 11.01, 28.83], [-3.81, 11.55, 26.65], [-5.45, 11.0, 24.28], [-3.82, 11.56, 21.94], [-5.42, 11.01, 19.68], [-2.62, 10.38, 28.83], [-1.0, 10.92, 26.65], [-2.63, 10.38, 24.28], [-1.07, 10.95, 21.98], [-2.69, 10.29, 19.65], [0.19, 9.76, 28.83], [1.81, 10.3, 26.65], [0.18, 9.75, 24.28], [1.86, 10.29, 21.95], [0.14, 9.71, 20.01], [2.06, 4.13, 28.83], [-5.69, 9.36, 26.65], [2.06, 4.13, 24.28], [-5.68, 9.33, 21.88], [2.04, 4.24, 19.56], [-4.5, 8.19, 28.83], [-2.87, 8.73, 26.65], [-4.51, 8.19, 24.28], [-2.91, 8.73, 21.91], [-4.55, 8.11, 19.59], [-1.69, 7.57, 28.83], [-0.06, 8.11, 26.65], [-1.7, 7.56, 24.28], [-0.09, 8.04, 22.05], [-1.65, 7.59, 19.72], [-0.75, 4.76, 28.83], [0.88, 5.29, 26.65], [-0.76, 4.75, 24.28], [0.96, 5.31, 21.98], [-0.72, 4.75, 19.94]], "relaxed_positions_A": [[-2.35, 7.05, 7.15], [-0.0, 4.7, 7.01], [-4.69, 4.7, 10.3], [-2.35, 7.04, 10.36], [-2.35, 7.04, 13.66], [-4.69, 4.69, 13.6], [-4.59, 4.62, 16.86], [-2.52, 7.09, 17.04], [-2.35, 11.74, 7.15], [-0.0, 9.39, 7.01], [-4.69, 9.39, 10.3], [-2.35, 11.73, 10.36], [-2.3, 11.71, 13.64], [-4.69, 9.41, 13.54], [-4.67, 9.46, 16.71], [-2.28, 11.71, 17.14], [-7.04, 7.05, 7.15], [-4.69, 4.7, 7.01], [-0.0, 0.01, 10.3], [-7.04, 7.04, 10.36], [-7.03, 7.06, 13.64], [-9.34, 4.69, 13.52], [-9.17, 4.59, 16.69], [-7.05, 7.17, 17.17], [2.34, 7.05, 7.15], [-4.69, 9.39, 7.01], [-0.0, 4.7, 10.3], [2.34, 7.04, 10.36], [2.33, 7.06, 13.66], [0.01, 4.71, 13.65], [-0.18, 4.81, 16.97], [2.4, 7.04, 17.18], [-2.35, 2.36, 7.15], [-0.0, 0.02, 7.01], [-0.0, 9.39, 10.3], [-2.35, 2.35, 10.36], [-2.33, 2.34, 13.66], [0.0, 9.37, 13.71], [0.03, 9.4, 17.11], [-2.08, 2.1, 16.98], [0.16, 1.93, 28.83], [-7.6, 7.16, 26.65], [0.15, 1.93, 24.29], [-7.65, 7.24, 21.82], [0.14, 2.02, 19.51], [-6.41, 6.0, 28.83], [-4.78, 6.53, 26.65], [-6.42, 5.99, 24.29], [-4.82, 6.56, 21.94], [-6.45, 5.91, 19.72], [-3.59, 5.37, 28.83], [-1.97, 5.91, 26.65], [-3.6, 5.36, 24.29], [-2.01, 5.95, 21.95], [-3.66, 5.32, 19.79], [2.97, 9.12, 28.83], [-0.09, 0.28, 26.65], [2.96, 9.11, 24.29], [-0.06, 0.32, 21.87], [2.96, 9.2, 19.51], [-3.59, 13.18, 28.83], [-6.66, 4.35, 26.65], [-3.6, 13.18, 24.29], [-6.65, 4.35, 21.97], [-3.58, 13.16, 19.74], [-5.47, 3.18, 28.83], [-3.84, 3.72, 26.65], [-5.48, 3.18, 24.29], [-3.83, 3.68, 22.0], [-5.46, 3.2, 19.73], [-2.66, 2.56, 28.83], [-1.03, 3.1, 26.65], [-2.67, 2.55, 24.29], [-1.03, 3.02, 21.94], [-2.75, 2.66, 19.65], [1.09, 6.93, 28.83], [2.72, 7.47, 26.65], [1.09, 6.93, 24.29], [2.72, 7.59, 21.83], [0.99, 7.0, 19.73], [-5.47, 11.0, 28.83], [-3.84, 11.53, 26.65], [-5.48, 10.99, 24.29], [-3.83, 11.53, 21.95], [-5.43, 11.03, 19.71], [-2.66, 10.37, 28.83], [-1.03, 10.91, 26.65], [-2.67, 10.36, 24.29], [-1.1, 10.95, 21.97], [-2.69, 10.28, 19.68], [0.16, 9.75, 28.83], [1.78, 10.28, 26.65], [0.15, 9.74, 24.29], [1.86, 10.29, 21.94], [0.14, 9.69, 20.02], [2.03, 4.12, 28.83], [-5.72, 9.35, 26.65], [2.02, 4.11, 24.29], [-5.71, 9.34, 21.92], [1.99, 4.26, 19.58], [-4.53, 8.18, 28.83], [-2.91, 8.72, 26.65], [-4.54, 8.18, 24.29], [-2.9, 8.72, 21.94], [-4.57, 8.14, 19.69], [-1.72, 7.56, 28.83], [-0.09, 8.1, 26.65], [-1.73, 7.55, 24.29], [-0.12, 7.99, 22.07], [-1.67, 7.62, 19.71], [-0.78, 4.74, 28.83], [0.84, 5.28, 26.65], [-0.79, 4.74, 24.29], [0.96, 5.31, 22.0], [-0.71, 4.76, 19.95]], "largest_force_eV_per_A": 0.074}, "notes_on_the_results": {"warnings": ["LaBi has few states at its Fermi level, which its faces, strain or doping can therefore move, and it's calculated without spin–orbit coupling. On this k-mesh its slab shows a gap of 0.13 eV, within which that level is unsure, and the standard errors allow half of it."]}, "run_times": ["structure search with the learned potential PET-MAD and D3 (115 atoms): 123 s on 16 vCPUs (Intel Xeon).", "r²SCAN+rVV10 relaxation of a slab in our DFT code, 3 runs (40 to 115 atoms): 47 to 473 s each on 16 vCPUs (AMD EPYC, Intel Xeon).", "r²SCAN+rVV10 single point of a slab in our DFT code (115 atoms): 392 s on 60 vCPUs (AMD EPYC).", "r²SCAN+rVV10 single point of a slab in our DFT code, 2 runs (40 to 75 atoms): 158 to 300 s each on 16 vCPUs (AMD EPYC)."]}